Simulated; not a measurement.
{"formula": "MgPd2Au5", "space_group": "Pbam", "property": "plasma frequency and Fermi velocity", "method": {"name": "r²SCAN", "program": "The DFT code and BoltzTraP2 26.3.1", "known_error": "In our tests on 28 metals, its plasma frequencies missed the measured ones by 13% in the median and were mostly too high, most of all in the magnets Fe and FeSn, at 1.7 and 2.6 times the measured."}, "notes": ["BoltzTraP2 interpolated the bands from 2376 irreducible k-points. The sums over the Fermi surface are at 300 K, without spin–orbit coupling. The plasma frequency is Drude's, unscreened. All electrons are taken to have one mean free path λ, which isn't calculated. Correlations that make electrons heavier are left out."], "values": {"plasma_frequency_eV": 5.3, "rms_fermi_velocity_1e5_m_per_s": 9.11, "resistivity_times_mean_free_path_1e-16_ohm_m2": 16.8, "lowest_plasma_frequency_eV": 5.13, "highest_plasma_frequency_eV": 5.47, "resistivity_times_mean_free_path_along_best_axis_1e-16_ohm_m2": 15.5, "resistivity_times_mean_free_path_along_worst_axis_1e-16_ohm_m2": 18.3}, "structure": {"cell": {"a": 5.74, "b": 11.488, "c": 4.046}, "sites": [["Mg", "2a", 0, 0, 0], ["Pd", "4h", 0.2507, 0.123, 0.5], ["Au", "2c", 0, 0.5, 0], ["Au", "4g", 0.0029, 0.2451, 0], ["Au", "4h", 0.2473, 0.877, 0.5]], "relaxed_in": "r²SCAN", "starting_structure": "a calculated one from the Open Quantum Materials Database"}, "ground_state": {"method": "r²SCAN", "program": "dft", "energy_above_hull_meV_per_atom": 0, "magnetic_order": "none"}, "notes_on_the_results": {"notes": ["The plasma frequency is 5.47 eV along c, 5.30 along a and 5.13 along b, with a root mean square of 5.30. On their own k-mesh, these sums have 0.22 states per eV and atom at the Fermi level.", "The resistivity times λ is 15.5 × 10⁻¹⁶ Ω m² along c, 17.0 along a and 18.3 along b, with a harmonic mean of 16.8."]}, "run_times": {"this_property": ["r²SCAN single point with band energies, 13 runs (16 atoms, 180 k-points): from 24 s (bands at 150 k-points) to 1.8 min (bands at 594 k-points) on 16 vCPUs, summing to 12 min.", "BoltzTraP2, band interpolation and Boltzmann transport, 5 runs (16 atoms, 6 bands): from 9 s (64 irreducible k-points) to 44 s (2,376 irreducible k-points) on 4 vCPUs (AMD EPYC), summing to 90 s.", "Together these used 3.3 vCPU-hours."]}}